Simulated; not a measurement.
{"formula": "Na3LiPb2O6", "space_group": "C2/m", "property": "orbital make-up of the electronic states", "method": {"name": "r²SCAN, with Löwdin's projections of the states", "program": "our DFT code", "known_error": "In our tests on 61 crystals, our DFT code and VASP agreed within 0.05 eV on a centre and 1 point on a share nine times in ten, but another choice of orbitals often changes a share by 10 to 60% of itself, and typically moves a centre by 0.1 eV, or by 0.3 for an early metal's d and 0.7 for a metal's p."}, "notes": ["Our DFT code projects the states on free atoms' orbitals, made orthogonal by Löwdin's method, and our own script averages over energy, so counts and shares are approximate.", "A shell's centre is the mean energy of the middle 80% of its filled states, over all its element's atoms, and its marks are the means around their 10% and 90% points. Its count includes its share of the bonds, so a formally empty shell has one too.", "What a shell has below the lowest energy that is counted, as in the 2s bands of N, O and F, is left out, so its count can be short.", "Energies are from the valence-band top, and states are counted down to −12 eV, or −17 for Pb 6s. A shell may have gaps between its marks, so its centre is a mean and needn't be a level. Weight in a distant band can pull a mark far out, and the centre too.", "The shares of the highest filled and the lowest empty state are means over any states that are degenerate with them. Those within 0.3 eV can differ, since a flatter band nearby can outweigh that state.", "These states are calculated without spin–orbit coupling, which would split Pb 6p.", "The remaining notes are on the crystal's structure and ground state.", "The gap in r²SCAN is typically 20 to 30% too narrow, by our tests."], "caution": "Some of these results are doubtful; see the notes after them.", "structure": {"cell": {"a": 5.627, "b": 9.75, "c": 5.76, "beta": 108.86}, "sites": [["Na", "2a", 0, 0, 0], ["Na", "4g", 0, 0.3418, 0], ["Li", "2d", 0, 0.5, 0.5], ["Pb", "4h", 0, 0.1672, 0.5], ["O", "4i", 0.2281, 0, 0.7188], ["O", "8j", 0.2466, 0.3272, 0.7205]], "relaxed_in": "r²SCAN", "starting_structure": "a calculated one from the Open Quantum Materials Database"}, "values": {"filled_shells": {"Pb 6s": {"electrons_per_atom": 0.9, "centre_eV": -6.29, "lower_mark_eV": -6.8, "upper_mark_eV": -5.8}, "Pb 6p": {"electrons_per_atom": 0.9, "centre_eV": -2.71, "lower_mark_eV": -3.4, "upper_mark_eV": -1.5}, "O 2p": {"electrons_per_atom": 5.0, "centre_eV": -1.25, "lower_mark_eV": -3.7, "upper_mark_eV": -0.2}}, "shares_within_0.3_eV_of_the_valence_band_top_percent": {"O 2p": 97, "the rest": 3}, "shares_within_0.3_eV_of_the_conduction_band_bottom_percent": {"O 2p": 38, "Pb 6s": 18, "the rest": 44}, "shares_of_the_highest_filled_state_percent": {"O 2p": 97, "the rest": 3}, "shares_of_the_lowest_empty_state_percent": {"O 2p": 34, "Pb 6s": 17, "the rest": 49}}, "ground_state": {"method": "r²SCAN", "program": "our DFT code", "energy_above_hull_meV_per_atom": 0, "magnetic_order": "none"}, "notes_on_the_results": {"notes": ["The rest of the states lies in shells that aren't named, such as most elements' outer s, or in no orbital, as between the atoms. At the conduction-band bottom it is so large that the named shells are a poor description. Most metals' empty p shells aren't projected on, so their neighbours' counts and shares take in part of that weight."]}, "run_times": {"this_property": ["Our DFT code, r²SCAN single point with density of states (12 atoms, 180 k-points, 1,440-point k-mesh for the density of states): 33 s on 16 vCPUs (Intel Xeon)."]}}